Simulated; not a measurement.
{"material": "amorphous SiO₂/largely crystalline HfO₂ with an oxide layer of 75% Li and 25% Ba", "family": "dipole layers between amorphous silica and largely crystalline hafnia", "design": {"dopant": "Li", "codopant": "Ba", "share": 25}, "added_cations_1e14_per_cm2": {"Ba": 1.81, "Li": 5.44}, "method": "Learned potentials made this structure. NEP89 quenched the two films, and PET-MAD relaxed them, and then, with every mass set to 25 u, melted the middle of the stack at 5000 K, held it at 3200 K for 4.5 ps, cooled it to 1400 K in 9 ps and then to 100 K, and relaxed it. r²SCAN at 500 eV (PAW, Γ point, dipole correction) then relaxed it for up to 12 steps, towards 0.12 eV/Å. Atoms tagged 0 stayed where the potentials put them, and those tagged 2 moved as one body. The undoped stacks' and crystalline oxides' values were calculated beforehand in the DFT code, with the same PAW files. A threshold shift is the vacuum step of a blank, which is the same stack with a layer of HfO₂, less this stack's.", "check_against_measurements": "This method missed its check: for six elements, differences between mean shifts were 0.32 V off, where 0.25 was allowed and predicting no change gives 0.44. That supports a large change's direction, and not its size. The other quantities are unchecked. No measured shift was compared for Ba. No measured shift was compared for Li.", "limits": "There is no silicon channel, gate metal or fixed charge, and the layer was put at the interface by hand. The potentials have no explicit long-range electrostatics. PET-MAD's energies favour large dipoles more than r²SCAN's do, so it probably exaggerates differences between layers. The slab's free faces can set its gap. The melt's height is fixed by an assumed volume for each oxide, which the added thickness mostly repeats.", "note": "This is one small glass. Its step scatters from glass to glass by 0.6 to 1.2 V, depending on the layer, so only the mean of many is a prediction. A state's shares are as the DFT code divides it among the atoms, and another division would give other shares.", "zero_of_the_shifts": "The blank only adds HfO₂ to HfO₂, which should shift nothing, yet its vacuum step lies 0.26 ± 0.05 V from that of the stack with no layer, for an unknown cause. So the zero of these shifts is unsure by about that much, and those from the blank were mostly more negative than the measured ones.", "threshold_shift_of_all_cells_V": {"mean": -1.077, "standard_error": 0.077, "cells": 126, "mean_from_the_stack_with_no_layer": -0.805}, "r2SCAN": {"vacuum_step_hafnia_less_silica_eV": 0.177, "slab_gap_eV": 3.954, "highest_filled_state_shares": {"O": 0.95, "Si": 0.0, "Hf": 0.04, "Li": 0.0, "Ba": 0.0}, "lowest_empty_state_shares": {"O": 0.65, "Si": 0.3, "Hf": 0.0, "Li": 0.04, "Ba": 0.0}, "threshold_shift_V": -2.18, "largest_force_left_eV_per_angstrom": 0.117, "dopants": {"Ba": {"effective_coordination_number": 8.97, "oxygen_bond_angstrom": 2.923, "share_of_its_oxygens_on_Si": 0.53, "share_of_its_oxygens_on_Hf": 0.82}, "Li": {"effective_coordination_number": 3.36, "oxygen_bond_angstrom": 1.976, "share_of_its_oxygens_on_Si": 0.89, "share_of_its_oxygens_on_Hf": 0.33}}, "Si_O_Si_bridges": 39, "oxygens_on_one_Si": 19, "O_O_bonds": 0}, "structure_from_the_learned_potentials": {"cell_angstrom": [10.5, 10.5, 29.0], "elements": "O O Si O Si Si Si O O O O Si O O O O O O O Si O Si O Si O Si Si O O Si O Si O O O O O Si O O Si O Si Si O O Si O O O O Si Si O O O Si O Si O O O O O O O O Si O Si Si O Hf O O Hf O Hf O O Hf O Hf O O O O O Hf Hf O O Hf O O O O Hf O O Hf O O O O O O O Hf Hf O O O O Hf O Hf O Hf Hf O O Hf Hf Hf O O Hf O O Hf O Hf O O O O Hf O Hf O O O O Li Li Ba Li Li Ba O O Li O O O Li", "tags": "0111000110110110100101010110110110111100010001011111101100011000100111012211111112222121122112112121121111221221212222211222112122222111221121211111111111111", "positions_angstrom": [[1.367, 3.552, 9.41], [10.45, 4.871, 11.246], [6.912, 4.82, 9.964], [4.586, 5.22, 13.412], [2.68, 0.043, 7.615], [1.785, 3.06, 7.914], [7.221, 2.867, 6.299], [4.307, 8.946, 13.423], [0.139, 7.697, 12.208], [1.906, 1.447, 7.847], [6.606, 9.108, 11.968], [3.093, 8.505, 12.416], [5.672, 4.278, 9.002], [0.642, 8.163, 14.77], [2.505, 7.198, 13.187], [3.459, 10.0, 8.961], [5.459, 0.621, 12.853], [0.466, 3.497, 6.989], [2.461, 7.602, 8.941], [0.074, 1.614, 12.56], [6.526, 1.433, 5.898], [0.905, 7.142, 13.538], [8.234, 2.994, 7.651], [7.696, 9.769, 10.957], [9.153, 5.465, 6.921], [5.359, 2.089, 13.451], [10.361, 1.514, 15.597], [6.089, 9.77, 7.132], [8.992, 8.872, 11.066], [5.795, 9.612, 13.298], [8.081, 5.749, 9.24], [0.204, 9.194, 11.368], [1.109, 2.441, 11.681], [5.876, 3.805, 6.512], [0.545, 1.542, 14.092], [10.258, 0.166, 11.99], [6.308, 5.595, 11.171], [1.205, 3.944, 11.01], [10.291, 7.312, 8.234], [7.688, 7.738, 7.709], [4.943, 3.433, 7.822], [0.936, 7.556, 18.458], [8.811, 6.591, 8.042], [9.366, 3.856, 6.769], [3.839, 0.305, 6.467], [3.912, 8.062, 11.056], [5.399, 0.698, 6.864], [2.566, 4.528, 11.801], [9.184, 2.545, 12.557], [8.254, 5.64, 13.439], [1.893, 9.44, 11.93], [8.039, 5.644, 15.008], [7.794, 2.432, 11.75], [5.242, 8.067, 8.922], [7.67, 3.376, 10.419], [8.103, 3.546, 17.717], [3.756, 8.474, 9.493], [8.5, 3.417, 5.379], [6.584, 8.789, 8.299], [6.6, 2.905, 12.74], [0.575, 2.812, 16.284], [1.533, 9.385, 7.318], [3.312, 3.668, 7.612], [7.314, 9.8, 9.348], [6.611, 9.465, 14.686], [0.505, 9.265, 9.711], [5.182, 1.82, 8.054], [8.115, 0.632, 18.876], [7.703, 0.931, 11.122], [3.336, 4.221, 13.238], [1.046, 8.33, 8.497], [0.525, 0.183, 16.248], [8.356, 9.708, 22.086], [4.858, 0.643, 23.614], [5.66, 2.742, 17.656], [3.126, 2.946, 19.455], [3.75, 1.109, 18.77], [0.877, 4.785, 15.805], [4.86, 9.297, 19.904], [3.9, 6.808, 18.898], [10.331, 3.099, 19.379], [10.103, 5.576, 21.805], [1.352, 4.456, 22.09], [3.106, 0.32, 21.802], [3.104, 5.567, 21.796], [8.411, 9.795, 19.807], [10.106, 0.325, 21.794], [5.531, 2.015, 15.042], [8.632, 5.479, 18.081], [6.606, 7.043, 23.187], [1.354, 0.642, 23.615], [0.494, 5.65, 13.985], [3.048, 9.785, 19.169], [1.351, 3.084, 23.564], [0.109, 4.787, 18.086], [6.977, 4.423, 15.372], [4.851, 3.085, 23.568], [7.112, 2.591, 16.245], [3.104, 3.041, 21.608], [7.416, 6.975, 15.727], [6.603, 3.515, 19.332], [8.353, 5.895, 23.621], [2.924, 4.1, 17.789], [1.409, 1.985, 19.47], [9.339, 5.408, 16.009], [1.226, 9.628, 19.975], [10.104, 8.298, 21.608], [6.605, 8.296, 21.604], [5.725, 7.406, 19.388], [10.106, 7.046, 23.193], [4.855, 5.894, 23.61], [1.575, 4.488, 20.026], [10.106, 3.049, 21.607], [7.374, 0.268, 17.432], [3.106, 7.04, 23.183], [3.105, 8.293, 21.599], [10.106, 1.792, 23.188], [6.607, 0.324, 21.797], [6.606, 1.79, 23.192], [2.106, 5.856, 18.562], [9.488, 1.423, 18.704], [8.356, 0.642, 23.614], [1.355, 9.707, 22.086], [3.105, 1.79, 23.192], [9.956, 8.461, 19.484], [6.578, 5.639, 18.589], [8.354, 8.337, 23.56], [0.884, 8.727, 16.617], [4.854, 8.335, 23.558], [8.357, 3.084, 23.562], [4.854, 4.452, 22.089], [6.606, 5.571, 21.798], [8.355, 4.459, 22.092], [4.794, 4.085, 20.019], [3.917, 2.676, 13.079], [8.516, 4.253, 19.967], [1.357, 8.336, 23.559], [4.856, 9.706, 22.086], [9.392, 8.722, 17.294], [7.493, 8.908, 16.436], [1.357, 5.894, 23.616], [2.698, 9.379, 17.282], [6.6, 3.045, 21.611], [8.765, 6.944, 19.416], [9.733, 4.593, 12.912], [5.604, 0.878, 18.49], [3.063, 1.687, 16.107], [7.622, 1.807, 9.191], [6.47, 4.984, 12.904], [4.68, 5.852, 16.031], [2.526, 4.13, 14.672], [7.002, 1.544, 19.575], [4.604, 6.106, 11.657], [1.956, 6.29, 16.535], [6.164, 8.262, 17.712], [8.767, 1.664, 15.5], [9.231, 6.484, 11.571]]}, "structure_after_r2SCAN": {"cell_angstrom": [10.5, 10.5, 29.0], "elements": "O O Si O Si Si Si O O O O Si O O O O O O O Si O Si O Si O Si Si O O Si O Si O O O O O Si O O Si O Si Si O O Si O O O O Si Si O O O Si O Si O O O O O O O O Si O Si Si O Hf O O Hf O Hf O O Hf O Hf O O O O O Hf Hf O O Hf O O O O Hf O O Hf O O O O O O O Hf Hf O O O O Hf O Hf O Hf Hf O O Hf Hf Hf O O Hf O O Hf O Hf O O O O Hf O Hf O O O O Li Li Ba Li Li Ba O O Li O O O Li", "tags": "0111000110110110100101010110110110111100010001011111101100011000100111012211111112222121122112112121121111221221212222211222112122222111221121211111111111111", "positions_angstrom": [[1.367, 3.552, 9.41], [10.39, 4.99, 11.153], [6.9, 4.849, 9.955], [4.518, 5.41, 13.34], [2.68, 0.043, 7.615], [1.785, 3.06, 7.914], [7.221, 2.867, 6.299], [4.256, 9.094, 13.391], [0.176, 7.789, 12.125], [1.906, 1.447, 7.847], [6.512, 9.209, 11.878], [3.051, 8.601, 12.411], [5.672, 4.278, 9.002], [0.455, 8.431, 14.64], [2.454, 7.367, 13.266], [3.459, 10.0, 8.961], [5.303, 0.765, 12.663], [0.466, 3.497, 6.989], [2.461, 7.602, 8.941], [0.046, 1.755, 12.537], [6.526, 1.433, 5.898], [0.837, 7.313, 13.535], [8.234, 2.994, 7.651], [7.669, 9.848, 10.946], [9.153, 5.465, 6.921], [5.255, 2.221, 13.312], [10.204, 1.738, 15.56], [6.089, 9.77, 7.132], [8.979, 8.994, 11.129], [5.704, 9.786, 13.169], [8.081, 5.749, 9.24], [0.213, 9.304, 11.357], [1.101, 2.624, 11.732], [5.876, 3.805, 6.512], [0.467, 1.682, 14.08], [10.298, 0.326, 11.892], [6.277, 5.636, 11.14], [1.165, 4.082, 10.978], [10.291, 7.312, 8.234], [7.688, 7.738, 7.709], [4.943, 3.433, 7.822], [0.602, 7.861, 18.452], [8.811, 6.591, 8.042], [9.366, 3.856, 6.769], [3.839, 0.305, 6.467], [3.869, 8.09, 11.064], [5.399, 0.698, 6.864], [2.502, 4.731, 11.748], [9.139, 2.654, 12.516], [8.216, 6.053, 13.292], [1.893, 9.572, 11.902], [7.965, 5.929, 14.852], [7.76, 2.507, 11.714], [5.242, 8.067, 8.922], [7.682, 3.421, 10.37], [7.802, 4.0, 17.502], [3.756, 8.474, 9.493], [8.5, 3.417, 5.379], [6.584, 8.789, 8.299], [6.534, 3.004, 12.641], [0.41, 3.053, 16.217], [1.533, 9.385, 7.318], [3.312, 3.668, 7.612], [7.314, 9.8, 9.348], [6.574, 9.702, 14.514], [0.505, 9.265, 9.711], [5.182, 1.82, 8.054], [7.758, 1.065, 18.668], [7.685, 1.003, 11.091], [3.258, 4.43, 13.199], [1.046, 8.33, 8.497], [0.338, 0.414, 16.229], [7.981, 10.167, 21.858], [4.483, 1.103, 23.386], [5.362, 3.224, 17.335], [2.709, 3.359, 19.237], [3.373, 1.548, 18.515], [0.788, 5.032, 15.873], [4.547, 9.727, 19.69], [3.728, 7.186, 18.816], [9.931, 3.545, 19.182], [9.728, 6.035, 21.577], [0.976, 4.916, 21.862], [2.731, 0.779, 21.574], [2.729, 6.026, 21.568], [8.043, 10.241, 19.603], [9.731, 0.784, 21.566], [5.446, 2.114, 14.893], [8.298, 5.95, 17.814], [6.231, 7.502, 22.959], [0.979, 1.101, 23.387], [0.456, 5.823, 13.978], [2.722, 10.224, 19.027], [0.976, 3.543, 23.337], [-0.243, 5.198, 17.943], [6.874, 4.683, 15.03], [4.476, 3.545, 23.34], [6.955, 2.913, 16.059], [2.728, 3.501, 21.38], [7.364, 7.152, 15.82], [6.233, 3.982, 19.081], [7.978, 6.355, 23.393], [2.466, 4.541, 17.536], [1.01, 2.428, 19.37], [9.24, 5.611, 15.819], [0.85, 10.07, 19.742], [9.729, 8.758, 21.38], [6.23, 8.756, 21.376], [5.578, 7.856, 19.248], [9.73, 7.505, 22.965], [4.48, 6.353, 23.382], [1.25, 4.942, 19.824], [9.731, 3.508, 21.379], [7.084, 0.65, 17.207], [2.731, 7.5, 22.955], [2.73, 8.752, 21.372], [9.731, 2.251, 22.96], [6.232, 0.784, 21.569], [6.231, 2.249, 22.964], [1.935, 6.346, 18.497], [9.12, 1.862, 18.482], [7.981, 1.102, 23.386], [0.98, 10.166, 21.858], [2.73, 2.25, 22.965], [9.584, 8.88, 19.291], [6.214, 6.008, 18.332], [7.979, 8.797, 23.332], [0.71, 8.909, 16.522], [4.479, 8.794, 23.33], [7.982, 3.543, 23.334], [4.479, 4.912, 21.862], [6.231, 6.031, 21.57], [7.98, 4.918, 21.864], [4.398, 4.48, 19.764], [3.828, 2.874, 12.997], [8.137, 4.728, 19.748], [0.982, 8.795, 23.331], [4.481, 10.166, 21.858], [9.184, 9.042, 17.135], [7.305, 9.234, 16.32], [0.982, 6.354, 23.388], [2.48, 9.632, 17.191], [6.225, 3.504, 21.383], [8.183, 7.48, 19.164], [9.704, 4.83, 12.866], [5.242, 1.354, 18.211], [2.885, 1.885, 15.837], [7.774, 1.864, 9.199], [6.4, 5.13, 12.926], [4.538, 6.007, 16.025], [2.474, 4.348, 14.645], [6.623, 1.991, 19.305], [4.591, 6.19, 11.587], [1.694, 6.779, 16.473], [5.908, 8.662, 17.518], [8.626, 1.95, 15.379], [9.122, 6.729, 11.604]]}, "run_times": ["melt and quench of 2 cells with the learned potential PET-MAD, 64 runs (157 atoms): 1,957 to 4,808 s each on 4 vCPUs (AMD EPYC, Intel Xeon).", "r²SCAN relaxation, 126 runs (157 atoms): 85 to 944 s each on 16 vCPUs (AMD EPYC, Intel Xeon).", "HSE06 single point, 4 runs (157 atoms): 383 to 562 s each on 16 vCPUs (AMD EPYC)."]}